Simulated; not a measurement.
{"formula": "LiY2OsO6", "space_group": "P2_1/c", "property": "magnetic ordering temperature, exchange couplings and magnons", "method": {"name": "r²SCAN fit to collinear orders' energies, with a classical Monte Carlo", "program": "The DFT code and UppASD 6.0.2", "known_error": "On insulators in our tests, it came within a quarter of the measured ordering temperature for 8 of 17, and was mostly too high."}, "notes": ["These values belong to the calculated collinear order, which may well not be the real one, and another order would have others.", "The couplings are from the energies of collinear orders, with the relaxed crystal held. 18 runs were made, in cells of up to 40 atoms. The k-meshes have 24 to 48 points.", "The model leaves out anisotropy, which can hold a collinear order against a small gain.", "The Curie–Weiss temperature is much rougher than an ordering temperature, and can have the wrong sign where couplings compete.", "A coupling's neighbours are the number of such pairs that an atom of its first site has, on average.", "With the same couplings, quantum spins S would have mean-field and Curie–Weiss temperatures (S + 1)/S times as large as these classical ones.", "The values leave out spin–orbit coupling.", "The remaining notes are on the crystal's structure and ground state.", "A non-collinear magnetic order, of which none was calculated, may be lower.", "With spin–orbit coupling a gap in r²SCAN is usually too narrow, so it needn't be nearer the real one than the gap without.", "The magnetic orders were compared without spin–orbit coupling, which is strong on Os, and can change which is lowest.", "r²SCAN can choose the wrong magnetic order, or give one to a crystal that really has none."], "caution": "Some of these results are doubtful; see the notes after them.", "structure": {"cell": {"a": 5.278, "b": 5.688, "c": 9.164, "beta": 124.12}, "sites": [["Li", "2a", 0, 0, 0], ["Y", "4e", 0.2256, 0.0774, 0.7475], ["Os", "2d", 0.5, 0, 0.5], ["O", "4e", 0.1404, 0.1817, 0.4448], ["O", "4e", 0.2623, 0.706, 0.4359], ["O", "4e", 0.3761, 0.0455, 0.2563]], "relaxed_in": "r²SCAN", "starting_structure": "a calculated one from the Open Quantum Materials Database"}, "values": {"neel_temperature_K": null, "mean_field_temperature_K": null, "curie_weiss_temperature_K": -115, "model_keeps_the_order": false, "magnon_bandwidth_meV": null, "mean_spins_with_what_they_induce_μB": {"Os": 3.0}, "chief_couplings": [{"pair": "Os–Os", "distance_Å": 5.28, "neighbours": 2, "spins": "opposed", "J_meV": -0.49}, {"pair": "Os–Os", "distance_Å": 5.39, "neighbours": 4, "spins": "half opposed", "J_meV": -2.17}, {"pair": "Os–Os", "distance_Å": 5.46, "neighbours": 4, "spins": "half opposed", "J_meV": -2.64}, {"pair": "Os–Os", "distance_Å": 5.69, "neighbours": 2, "spins": "opposed", "J_meV": -4.43}, {"pair": "Os–Os", "distance_Å": 7.59, "neighbours": 2, "spins": "parallel", "J_meV": -0.1}, {"pair": "Os–Os", "distance_Å": 7.76, "neighbours": 2, "spins": "parallel", "J_meV": -0.15}, {"pair": "Os–Os", "distance_Å": 9.16, "neighbours": 2, "spins": "opposed", "J_meV": -0.08}]}, "ground_state": {"method": "r²SCAN", "program": "dft", "energy_above_hull_meV_per_atom": 0, "magnetic_order": "antiferromagnetic"}, "notes_on_the_results": {"notes": ["They are fitted to E = −Σ J e·e over pairs of unit vectors, so a positive J favours parallel spins. There are 7 couplings, out to 9.2 Å, which take in those of longer bonds. The fit has no separate term for 2 bonds within that reach, the shortest at 7.76 Å, so their couplings are either missing or taken in by others. The fit misses the energies by 0.09 meV per spin, where those energies span 20 meV per spin.", "All of one atom's couplings add up to: Os +9.48 meV. In such a sum each counts as positive where it favours this order. In the model, parallel spins lie 20 meV per spin above this order, with the structure held.", "Cooled in UppASD, the model ends in a spiral or canted state, 1.7 meV per spin below this order. That gain is 26.3% of the cooled state's energy. In that state the Os–Os pairs at 5.39 Å that are parallel in this order have a mean cosine of −0.50, and the Os–Os pairs at 5.46 Å that are parallel in this order have a mean cosine of −0.50.", "In a classical Monte Carlo (UppASD) the cooled state orders at 24 K, against 50 K in mean field. Since that state isn't the collinear order that was calculated, neither of its temperatures is given as a value.", "The remaining notes are on the crystal's structure and ground state.", "The ground state's band edges weren't searched for again with spin–orbit coupling, so its gap with that may be too wide.", "Without a U, the gap in r²SCAN of a compound with moments on an open d shell can be several times too narrow."]}, "run_times": {"this_property": ["r²SCAN single point, 17 runs (spin-polarised): from 7 s to 36 s (both of those: 40 atoms, 24 k-points) on 16 vCPUs, summing to 5.0 min.", "r²SCAN single point (20 atoms, 48 k-points, spin-polarised): 18 s on 4 vCPUs (Intel Xeon).", "UppASD, classical Heisenberg Monte Carlo temperature scan with the model's ground state (4 spins and 36 couplings per cell, supercells of some thousands of spins): 24 s on 16 vCPUs (AMD EPYC).", "Together these used 88 vCPU-minutes."]}}